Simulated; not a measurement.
{"formula": "CsTi3Si2O(PO4)6", "space_group": "C2/c", "property": "magnetic ordering temperature, exchange couplings and magnons", "method": {"name": "r²SCAN+U (U = 1.4 eV on Ti) fit to collinear orders' energies, with a classical Monte Carlo", "program": "The DFT code and UppASD 6.0.2", "known_error": "On oxides and fluorides with a U it was mostly too low, and came within a quarter of the measured ordering temperature for 7 of 9 in our first test but only 1 of 11 in a second, where it gave 0.1 to 2 times the measured one, and it was far too high for a ferromagnetic iodide."}, "notes": ["These values belong to the calculated collinear order, which may well not be the real one, and another order would have others.", "The couplings are from the energies of collinear orders, with the relaxed crystal held. 11 runs were made, in cells of up to 296 atoms. The k-meshes have 6 to 12 points.", "The Curie–Weiss temperature is much rougher than an ordering temperature, and can have the wrong sign where couplings compete.", "With the same couplings, quantum spins S would have mean-field and Curie–Weiss temperatures (S + 1)/S times as large as these classical ones.", "With a U the couplings and magnons may still be too strong. Classical spins order too low, which can hide that in the temperature.", "An element's sites are numbered as they come in the structure.", "The remaining notes are on the crystal's structure and ground state.", "r²SCAN+U can choose the wrong magnetic order, or give one to a crystal that really has none.", "A U can give moments to a compound with one d electron that really has none, as it does the metal SrVO₃, and VO₂, whose ions really pair.", "With a U, an order of the d orbitals can distort a crystal far more than it really does."], "caution": "Some of these results are doubtful; see the notes after them.", "structure": {"cell": {"a": 8.218, "b": 14.246, "c": 17.65, "beta": 90.5}, "sites": [["Cs", "4e", 0, 0.3358, 0.25], ["Ti", "4e", 0, 0.6657, 0.25], ["Ti", "8f", 0.0004, 0.3332, 0.4808], ["Si", "8f", 0.0014, 0.0002, 0.5898], ["P", "8f", 0.1424, 0.4757, 0.6086], ["P", "8f", 0.1447, 0.1919, 0.6088], ["P", "8f", 0.2173, 0.1673, 0.1083], ["O", "4a", 0, 0, 0], ["O", "8f", 0.026, 0.2224, 0.5463], ["O", "8f", 0.0384, 0.4411, 0.0826], ["O", "8f", 0.0683, 0.0991, 0.122], ["O", "8f", 0.0861, 0.4412, 0.6841], ["O", "8f", 0.1177, 0.0829, 0.6218], ["O", "8f", 0.1213, 0.2377, 0.6841], ["O", "8f", 0.1445, 0.2612, 0.0839], ["O", "8f", 0.1542, 0.4014, 0.5464], ["O", "8f", 0.1789, 0.298, 0.417], ["O", "8f", 0.1791, 0.3758, 0.9539], ["O", "8f", 0.1801, 0.0163, 0.878], ["O", "8f", 0.1988, 0.3229, 0.8161]], "relaxed_in": "r²SCAN+U (U = 1.4 eV on Ti)", "starting_structure": "a measured one from the Crystallography Open Database"}, "values": {"curie_temperature_K": null}, "ground_state": {"method": "r²SCAN+U", "program": "dft", "energy_above_hull_meV_per_atom": 0, "magnetic_order": "ferromagnetic", "kind_of_order_is_decided_in_this_method": false}, "notes_on_the_results": {"notes": ["The fit is too poor for any of the figures below to be given as a value. Such a misfit comes from couplings of more than two spins, from orbitals that are filled differently in different orders, or from longer couplings than could be fitted.", "They are fitted to E = −Σ J e·e over pairs of unit vectors, so a positive J favours parallel spins. There are 5 couplings, out to 10.0 Å, which take in those of longer bonds. Of the couplings, 4 are too small to tell from none, and taken as none. The fit misses the energies by 0.02 meV per spin, where those energies span 0.08 meV per spin. The spins are Ti1 1.0 μB, by the orders' net moments.", "The chief couplings in meV, each with the first atom's number of such neighbours: Ti1–Ti1 +0.03 (1 at 9.99 Å).", "All of one atom's couplings add up to: Ti1 +0.03 meV.", "In the model this order is stable against every small turn, so no spiral, canting or other order lies lower.", "In a classical Monte Carlo (UppASD) it is disordered even at a twenty-fifth of the 0.10 K of mean field, so no ordering temperature or magnons are given. Its couplings of over a twentieth of the strongest join the spins only into small groups. The Curie–Weiss temperature is +0.10 K for these classical spins.", "The remaining notes are on the crystal's structure and ground state.", "The crystal's relaxation began in space group P-31c with 74 atoms in the primitive cell, and didn't keep that symmetry.", "The magnetic order is undecided, since the lowest states are too close to rank with confidence."]}, "run_times": {"this_property": ["r²SCAN+U single point, 11 runs (spin-polarised): from 1.8 min (148 atoms, 12 k-points) to 9.2 min (296 atoms, 8 k-points) on 16 vCPUs (AMD EPYC), summing to 55 min.", "UppASD, classical Heisenberg Monte Carlo temperature scan with the model's ground state and spin waves (4 spins and 2 couplings per cell, supercells of some thousands of spins): 6 s on 16 vCPUs (AMD EPYC).", "Together these used 15 vCPU-hours."]}}